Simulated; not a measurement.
{"formula": "Ta2Cr3Ge", "space_group": "P6_3/mmc", "property": "relaxed structure and formation energy", "method": {"name": "r²SCAN", "program": "dft", "known_error": "On alloys and other crystals with few anions or none in our tests, it missed measured formation enthalpies by 0.05 eV per atom and volumes by 1.5% on average. Its competing phases and elements may have used any of our builds. Put on one zero, their energies agreed within 0.13 meV per atom in nine of ten, but about one magnetic run in fifty ended in another state."}, "notes": ["A learned potential took the relaxation's first steps, and DFT finished it. No distortion of lower symmetry was looked for, except any that an order of spins or orbitals brings, so the crystal may be unstable against one.", "The values with spin–orbit coupling rest on a further run, with no atom moved. All the others leave it out.", "The hull is built from a list of measured and predicted phases of these elements, in the same method. Most of those were relaxed by a learned potential and then loosely by DFT, which in a few left the potential's cell as it was.", "In our tests the cohesive energies of 22 transition metals missed by 0.4 eV per atom on average, and a compound carries its elements' errors in proportion.", "The states at the Fermi level are averaged over about 0.1 eV.", "The formation energy is relative to bcc Ta, antiferromagnetic bcc Cr and diamond Ge.", "Our list of phases has no other structure of this formula, so none was compared.", "r²SCAN puts the magnetic metals Cr, Fe and Co too low in energy beside many of their compounds, so one that has been made can seem unstable, most of all where that element is among its competing phases. In our tests, the formation energies of CoSb, Co₂P, Zr₂Co, HfCo₂, FeGe, FeSi and Cr₃Si lay about 0.1 to 0.2 eV per atom above measured ones, but those of Pt's alloys with Cr or Fe (CrPt₃, FePt, FePt₃ and Fe₃Pt) lay about as far below."], "values": {"formation_energy_eV_per_atom": -0.161, "energy_above_hull_meV_per_atom": 34, "cohesive_energy_eV_per_atom": 5.2, "band_gap_eV": 0.0, "states_at_fermi_level_per_eV_per_atom": 0.31, "unenhanced_sommerfeld_coefficient_mJ_per_K2_per_mol_of_atoms": 0.73, "density_g_per_cm3": 11.76, "volume_Å3_per_atom": 13.89, "magnetic_order": "none", "formation_energy_with_spin_orbit_eV_per_atom": -0.164, "band_gap_with_spin_orbit_eV": 0.0, "states_at_fermi_level_with_spin_orbit_per_eV_per_atom": 0.32, "dimensions_of_bonding": 3, "is_polar": false, "nearest_neighbours_Å": {"Cr–Cr": 2.31, "Cr–Ge": 2.51, "Ta–Cr": 2.85}, "neighbours": {"Ta": "9 Cr (6 at 2.85 and 3 at 2.90 Å), 3 Ge at 2.86 Å and 4 Ta (1 at 2.99 and 3 at 3.01 Å)", "Cr": "4 Cr (2 at 2.31 and 2 at 2.55 Å), 2 Ge at 2.51 Å and 6 Ta (4 at 2.85 and 2 at 2.90 Å) [icosahedron]", "Ge": "6 Cr at 2.51 Å and 6 Ta at 2.86 Å [icosahedron]"}, "lowest_mixture_of_other_formulas": [{"formula": "Cr", "share_of_atoms": 0.5}, {"formula": "Ta5Ge3", "space_group": "I4/mcm", "share_of_atoms": 0.333, "formation_energy_eV_per_atom": -0.418, "structure_is_from": "our own calculations"}, {"formula": "Ta3Ge", "space_group": "P4_2/n", "share_of_atoms": 0.167, "formation_energy_eV_per_atom": -0.329, "structure_is_from": "the Materials Project"}], "energy_above_that_mixture_meV_per_atom": 34}, "structure": {"cell": {"a": 4.862, "c": 8.145}, "sites": [["Ta", "4f", "1/3", "2/3", 0.0667], ["Cr", "6h", 0.8251, 0.6502, 0.25], ["Ge", "2a", 0, 0, 0]], "relaxed_in": "r²SCAN", "before_relaxation": {"source": "a calculated one from the Open Quantum Materials Database", "space_group": "P6_3/mmc", "cell": {"a": 4.885, "c": 8.177}, "sites": [["Ta", "4f", "1/3", "2/3", 0.0665], ["Cr", "6h", 0.8242, 0.6484, 0.25], ["Ge", "2a", 0, 0, 0]]}}, "notes_on_the_results": {"notes": ["The relaxed crystal is itself among the listed phases, one built by analogy with a form of Ta₂V₃Ge.", "No lower state came from starting with parallel or opposed spins."]}, "run_times": {"relaxation_and_ground_state": ["The learned potential PET-OMat, first guess at the structure, which DFT may not use (12 atoms): 8 s on 4 vCPUs (AMD EPYC).", "r²SCAN single point, 15 runs (12 atoms): from 8 s (245 k-points, light settings) to 54 s (245 k-points, spin-polarised, light settings) on 4 vCPUs (AMD EPYC), summing to 5.5 min.", "r²SCAN single point, 7 runs (spin-polarised, light settings): from 14 s (24 atoms, 147 k-points) to 49 s (24 atoms, 96 k-points) on 16 vCPUs (AMD EPYC), summing to 3.3 min.", "r²SCAN relaxation, 5 runs (12 atoms, 320 k-points): from 11 s (5 steps) to 58 s (spin-polarised, 7 steps) on 16 vCPUs (AMD EPYC), summing to 3.3 min.", "r²SCAN single point with band energies (12 atoms, 320 k-points, bands at 128 k-points): 11 s on 16 vCPUs (AMD EPYC).", "r²SCAN single point with density of states (12 atoms, 144 k-points, 1,152-point k-mesh for the density of states): 16 s on 4 vCPUs (AMD EPYC).", "r²SCAN+SOC single point with density of states (12 atoms, 144 k-points, 1,152-point k-mesh for the density of states): 25 s on 16 vCPUs (AMD EPYC).", "Together these used 2.3 vCPU-hours."]}}